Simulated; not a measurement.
{"formula": "ZnInAlS4", "space_group": "I-4", "property": "Pockels effect", "method": {"name": "r²SCAN perturbation theory for χ⁽²⁾, the Raman tensors, the Born charges and the vibrations at Γ, in a clamped cell at 0 K and at low optical frequency", "program": "The DFT code, with our own scripts for combining those by Veithen, Gonze and Ghosez's formula", "known_error": "In our tests on ten bulk crystals with gaps over 1.5 eV in r²SCAN, a main entry was typically 16% from the measured one and 0.6 to 1.3 times it, but three or four times off against films of AlN and GaN, and other entries were rougher."}, "notes": ["r is in Voigt's notation, with x, y and z along a, b and c. Symmetry gives the entries that aren't listed, and all change sign in the inverted crystal.", "Each largest value is over all polarisations of the light and directions of the field. The field's sense, which isn't given, is the one that makes r positive, and its parts' signs follow that.", "A field E changes the refractive index n by −n³rE/2.", "The remaining notes are on the crystal's structure and ground state.", "The gap in r²SCAN is typically 20 to 30% too narrow, by our tests."], "values": {"largest_r_pm_per_V": 3.15, "largest_n3r_pm_per_V": 36.2, "largest_n3r_over_the_permittivity_along_the_field_pm_per_V": 4.34, "of_the_largest_r": {"light_polarised": "at θ = 51° from z and φ = 40° from x", "field": "at θ = 63° from z and φ = 41° from x", "electrons_part_pm_per_V": 2.22, "ions_part_pm_per_V": 0.93, "clamped_permittivity_along_the_field": 8.34, "vibrations_that_give_most": [{"frequency_cm-1": 103, "part_pm_per_V": 1.05, "kinetic_energy": "50% on S, 26% on In and 19% on Zn"}, {"frequency_cm-1": 313, "part_pm_per_V": -0.42, "kinetic_energy": "82% on S and 12% on In"}]}, "r_pm_per_V": {"r41": -2.82, "r63": -2.34, "r51": -0.47, "r13": -0.43}, "electrons_parts_pm_per_V": {"r41": -1.88, "r63": -1.86, "r51": -0.5, "r13": -0.5}, "ions_parts_pm_per_V": {"r41": -0.94, "r63": -0.48, "r51": 0.03, "r13": 0.07}, "refractive_indices_for_light_polarised": {"across c": 2.263, "along c": 2.25}}, "structure": {"cell": {"a": 5.526, "c": 10.413}, "sites": [["Zn", "2a", 0, 0, 0], ["In", "2b", 0, 0, 0.5], ["Al", "2c", 0, 0.5, 0.25], ["S", "8g", 0.2345, 0.2444, 0.1354]], "relaxed_in": "r²SCAN", "starting_structure": "a calculated one, made by putting other elements into a structure from the Materials Project or the Crystallography Open Database and relaxing it with the learned potential PET-OMat"}, "ground_state": {"method": "r²SCAN", "program": "dft", "energy_above_hull_meV_per_atom": 3, "magnetic_order": "none"}, "notes_on_the_results": {"notes": ["The electrons' response keeps r²SCAN's own gap, which is about 2.7 eV on its k-mesh, though a mesh can miss the band edges. The cell is clamped, as above its acoustic resonances, so the part that a piezoelectric strain adds is left out.", "The product n³r is largest for about the same light and field as r.", "The ratio of n³r to the clamped permittivity along the field is largest for about the same light and field as r."]}, "run_times": {"this_property": ["r²SCAN DFPT Raman tensors and χ⁽²⁾ with their ground state (7 atoms, 4×4×4 k-mesh, 5×5×5 k-mesh for the density and further k-points of its own for the field's response): 1.7 min on 16 vCPUs (AMD EPYC).", "r²SCAN DFPT Γ-point phonons, permittivity and Born charges with their ground state (7 atoms, 5×5×5 k-mesh, further k-points of its own for the field's response): 33 s on 4 vCPUs (AMD EPYC 9R45).", "Together these used 30 vCPU-minutes."]}}